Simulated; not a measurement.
{"formula": "BiN2F5", "space_group": "Immm", "property": "band gap", "method": {"name": "HSE06, without phonons or spin–orbit coupling, but for the values that name the coupling", "program": "dft"}, "notes": ["The change that spin–orbit coupling makes to the gap is from HSE06 made self-consistent with it.", "Coordinates of k are in the reciprocal axes of the conventional cell."], "values": {"band_gap_eV": 4.42, "gap_type": "indirect", "valence_top_at": "zone-boundary point k = (0, 0.5, 0.5)", "conduction_bottom_at": "Γ", "least_direct_gap_eV": 4.62, "least_direct_gap_at": "Γ", "band_gap_with_spin_orbit_eV": 4.46, "least_direct_gap_with_spin_orbit_eV": 4.67}, "structure": {"cell": {"a": 4.274, "b": 7.269, "c": 8.795}, "sites": [["Bi", "2a", 0, 0, 0], ["N", "4h", 0, 0.0752, 0.5], ["F", "2b", 0, 0.5, 0.5], ["F", "8l", 0, 0.1897, 0.1587]], "relaxed_in": "r²SCAN+rVV10", "starting_structure": "a calculated one from the Alexandria database"}, "ground_state": {"method": "r²SCAN+rVV10", "program": "dft", "energy_above_hull_meV_per_atom": 62, "band_gap_eV": 3.11, "band_gap_with_spin_orbit_eV": 3.14, "magnetic_order": "none"}, "notes_on_the_results": {"notes": ["The remaining notes are on the crystal's structure and ground state.", "The crystal's relaxation began in space group P-1 with 8 atoms in the primitive cell, and ended within 0.03 Å of the higher symmetry of space group Immm."], "on_the_method": {"known_error": "In our tests on ten ionic halides to which it gave 4 to 6 eV, HSE06 was 1.1 to 2.6 eV narrower than the measured band gap."}}, "run_times": {"this_property": ["HSE06 single point with band energies, 2 runs (8 atoms): 8 s (36 k-points, bands at 2 k-points) and 12 s (45 k-points, bands at 7 k-points) on 16 vCPUs (AMD EPYC).", "HSE06+SOC single point with band energies (8 atoms, 36 k-points, bands at 2 k-points): 47 s on 16 vCPUs (AMD EPYC).", "Together these used 18 vCPU-minutes."]}}